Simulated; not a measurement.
{"formula": "SiTe2", "space_group": "P-3m1", "property": "electron–phonon coupling and superconductivity", "method": {"name": "An attempt at harmonic phonons and their coupling to the electrons by linear response in r²SCAN, without spin–orbit coupling, and then at the isotropic Eliashberg equations, with an assumed μ* of 0.13, the conventional value (arXiv:cond-mat/9604124), which we take at the phonons' root mean square energy", "program": "dft", "known_error": "In our tests, several metals that have been made had an imaginary phonon in PBEsol, and of the 48 that didn't, three had one in r²SCAN."}, "notes": ["The DFT code relaxed the crystal again in r²SCAN, where its volume is 5.7% larger and its cell's proportions change by 4%. Linear response gave its harmonic phonons and their coupling to the electrons, on a mesh that stands for a supercell 27 Å wide. The electrons' smearing of 0.4 eV, with which the phonons were calculated, can hide a weak charge-density wave. For the sums over the Fermi surface, the phonons and their coupling were interpolated onto a much denser mesh.", "The second relaxation and the linear response have no dispersion forces.", "The remaining notes are on the crystal's structure and ground state.", "A real form can lie above another if it is made at high pressure or temperature. DFT can also misrank two forms, as r²SCAN puts rutile above anatase, and hcp Co above bcc."], "caution": "Some of these results are doubtful; see the notes after them.", "values": {"electron_phonon_coupling_lambda": null, "superconducting_temperature_K": null}, "structure": {"cell": {"a": 3.788, "c": 6.74}, "sites": [["Si", "1a", 0, 0, 0], ["Te", "2d", "1/3", "2/3", 0.2386]], "relaxed_in": "r²SCAN+rVV10", "starting_structure": "a calculated one from the Materials Project"}, "ground_state": {"method": "r²SCAN+rVV10", "program": "dft", "energy_above_hull_meV_per_atom": 121, "magnetic_order": "none"}, "notes_on_the_results": {"notes": ["No value is given. Its phonons are real at the calculated wavevectors but come out imaginary between them, as they do in a crystal that is nearly unstable, or on a mesh that is too coarse. There were 5 runs, in which the phonons' mesh, the k-points and the Fermi surface's mesh stood for supercells of the following widths. At 11, 34 and 91 Å, some phonons came out imaginary between the calculated wavevectors. At 15, 30 and 120 Å, the same happened. At 19, 38 and 114 Å, some phonons came out imaginary between the calculated wavevectors, and λ was 0.94. At 21, 42 and 99 Å, some phonons came out imaginary between the calculated wavevectors, and λ was 0.95. At 27, 27 and 106 Å, some phonons came out imaginary between the calculated wavevectors, and λ was 0.90. No larger mesh was tried, by our limits on a calculation's memory and time.", "The run's numbers follow all the same. They may be far off.", "Coupling: λ = 0.90, with 0.56 states per eV per atom at r²SCAN's Fermi level. The density of states is averaged over much less than 0.1 eV, and a mean over that range differs from it. The phonons that couple have a logarithmic mean of 10.5 meV and a root mean square of 16.8 meV, so λ⟨ω²⟩ = 255 meV². That product goes inversely as the mass of the atoms that move, so it weighs light atoms most, and compares the strength of scattering only between crystals of like masses. The highest phonon is 39.6 meV.", "Phonons under 10.4 meV give half of λ. By wavevector, the 28% of the zone that couples most strongly gives half. The three lowest of the 9 branches give 58%. By the atoms that move, Si gives 0.20 and Te gives 0.71.", "Transition: the isotropic Eliashberg equations give 5.6 K with an assumed repulsion of μ* = 0.13 at the phonons' root mean square energy, 7.0 K with 0.10 and 4.3 K with 0.16. McMillan's formula gives 6.1 K, and Allen and Dynes's 6.4 K.", "The anisotropic equations, which let the gap vary over the Fermi surface as it can in a clean crystal, and follow the density of states away from the Fermi level, give 5.9 K. At a quarter of that temperature, the middle 90% of the states at the Fermi level have gaps of 0.76 to 1.16 meV, a spread of 43% of their mean.", "The coupling makes the electrons 1 + λ = 1.90 times as heavy, and with that their heat capacity over the temperature is γ = 7.55 mJ/(mol K²) per formula unit. The bands alone give a plasma energy of E = 3.4 eV and a Fermi speed of v = 0.48 × 10⁶ m/s, in the mean over directions. Without defects, the London penetration depth is then ħc√(1 + λ)/E = 80 nm. Mitrović's fit gives a superconducting gap of Δ = 0.9 meV for the isotropic transition, and so a coherence length of ħv/(πΔ(1 + λ)) = 59.3 nm.", "With an eighth of the points on the mesh for the Fermi surface, λ comes out 18% lower, and the transition 2.1 K lower. That is usually mostly the coarser mesh's own error, and no error bar. The full mesh's density of states is within 3% of the converged one. These numbers are from the run at 27, 27 and 106 Å. At q = (0.5, 0, 0.5) in the reciprocal axes of the cell that is given, where a distortion would double the primitive cell, the phonons are merely interpolated, so an instability there could be missed. The usual correction of the interpolated phonons, from the Fermi surface's mesh, couldn't be had, so they are interpolated plainly, which can put λ a fifth or more off.", "The Fermi level lies on a narrow peak, where the density of states is 34% above its mean over about 0.2 eV either way. The smeared phonons don't feel that peak, and scattering would wash it out, so λ may be too high.", "The remaining notes are on the crystal's structure and ground state.", "The crystal lies 121 meV per atom above another structure of this formula, one built by analogy with a form of SiS₂, in space group P2_1/c, whose strongest bonds, judged by their lengths, form a three-dimensional network."]}, "run_times": {"this_property": ["r²SCAN single point (3 atoms, 144 k-points): 3 s on 4 vCPUs (Intel Xeon).", "r²SCAN relaxation (3 atoms, 576 k-points, 7 steps): 18 s on 4 vCPUs (Intel Xeon).", "r²SCAN relaxation (3 atoms, 3,000 k-points, 4 steps): 9 s on 16 vCPUs (AMD EPYC).", "r²SCAN DFPT electron–phonon coupling with its ground state, Boltzmann resistivity and Eliashberg equations, stopped early after an imaginary phonon, 2 runs (3 atoms): 9.4 min (486 k-points, 18-point q-mesh) and 15 min (288 k-points, 36-point q-mesh) on 16 vCPUs (AMD EPYC).", "r²SCAN DFPT electron–phonon coupling with its ground state, Boltzmann resistivity and Eliashberg equations, 3 runs (3 atoms): from 37 min (600 k-points, 75-point q-mesh, 16,200-point fine k- and q-mesh) to 3.3 h (196 k-points, 196-point q-mesh, 12,544-point fine k- and q-mesh) on 60 vCPUs (Intel Xeon), summing to 5.5 h.", "Together these used 339 vCPU-hours."]}}